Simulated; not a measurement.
{"formula": "BaCu3InS4", "space_group": "Ama2", "property": "dielectric response", "method": {"name": "r²SCAN perturbation theory, at 0 K", "program": "dft", "known_error": "In our tests against measurements, in r²SCAN, electronic permittivities over 5, in transition metals' compounds, were typically 16% too high (12 crystals), and static ones under 20 in those compounds were 13% off (10, mostly measured at room temperature)."}, "notes": ["In our tests on crystals that have gaps under 1.5 eV and no Pb or Bi, the electronic permittivity was up to 40% off.", "Our six compounds of Cu had electronic permittivities 15 to 38% too high.", "The indices and the reflectance, at normal incidence, hold well below the gap and above the vibrations, and the polarisability is by Clausius and Mossotti's relation. A single permittivity is a mean over directions, and the single index and the reflectance follow from the mean electronic permittivity. The principal indices are listed lowest first, and the birefringence is their spread.", "Tensors have x along a and y in the plane of a and b, and a Born tensor is that of the atom at its site's listed position, with a row for each direction of the field. An element's sites are numbered in the structure's order.", "The listed frequencies are harmonic, at Γ and transverse, with each degenerate set given once. Stability away from Γ wasn't calculated.", "The static permittivity is for a cell that keeps its shape, so it leaves out any part from a piezoelectric strain.", "The remaining notes are on the crystal's structure and ground state.", "r²SCAN puts Cu's and Ag's filled d levels too high, so such a compound's gap is typically 0.6 to 1.1 eV too narrow, and can close."], "caution": "Some of these results are doubtful; see the notes after them.", "structure": {"cell": {"a": 10.557, "b": 10.763, "c": 6.684}, "sites": [["Ba", "4a", 0, 0, 0], ["Cu", "4b", 0.25, 0.1126, 0.2976], ["Cu", "8c", 0.1234, 0.2136, 0.5879], ["In", "4b", 0.25, 0.3653, 0.0888], ["S", "4b", 0.25, 0.0754, 0.7508], ["S", "4b", 0.25, 0.4056, 0.7296], ["S", "8c", 0.0738, 0.248, 0.2547]], "relaxed_in": "r²SCAN", "starting_structure": "a calculated one from the Open Quantum Materials Database"}, "values": {"static_permittivity": 13.2, "electronic_permittivity": 7.15, "ionic_permittivity": 6.05, "refractive_index": 2.67, "principal_refractive_indices": [2.666, 2.666, 2.689], "birefringence": 0.024, "reflectance_below_the_gap": 0.208, "electronic_polarisability_Å3_per_formula_unit": 30.5, "static_permittivity_tensor": [[14.4, 0, 0], [0, 12.9, 0], [0, 0, 12.3]], "electronic_permittivity_tensor": [[7.23, 0, 0], [0, 7.11, 0], [0, 0, 7.1]], "born_charges_e": [{"site": "Ba", "mean": 2.83, "tensor": [[2.96, -0.06, 0], [0.09, 3.02, 0], [0, 0, 2.49]]}, {"site": "Cu1", "mean": 0.85, "tensor": [[0.87, 0, 0], [0, 0.98, -0.17], [0, -0.06, 0.71]]}, {"site": "Cu2", "mean": 0.81, "tensor": [[1.03, 0.03, -0.03], [0.04, 0.58, 0.1], [0.02, 0.13, 0.81]]}, {"site": "In", "mean": 2.82, "tensor": [[2.21, 0, 0], [0, 3.28, 0.01], [0, -0.52, 2.96]]}, {"site": "S1", "mean": -2.06, "tensor": [[-1.76, 0, 0], [0, -2.38, -0.16], [0, 0.03, -2.04]]}, {"site": "S2", "mean": -2.05, "tensor": [[-1.84, 0, 0], [0, -1.86, -0.15], [0, 0.08, -2.44]]}, {"site": "S3", "mean": -2.0, "tensor": [[-2.24, -0.09, 0.12], [-0.34, -2.11, -0.1], [0.1, 0.06, -1.65]]}], "infrared_active_frequencies_cm-1": [14, 44, 52, 64, 69, 70, 78, 84, 85, 85, 94, 97, 100, 104, 109, 114, 116, 124, 130, 136, 143, 177, 202, 204, 209, 236, 238, 240, 259, 261, 263, 274, 293, 295, 301, 304, 319, 326, 329, 337], "permittivity_that_each_adds": [0.64, 0.2, 0.03, 0.0, 0.04, 0.14, 0.22, 0.11, 0.19, 0.01, 0.25, 0.0, 0.23, 0.33, 0.03, 0.16, 0.08, 0.0, 0.13, 0.09, 0.18, 0.72, 0.09, 0.11, 0.85, 0.3, 0.07, 0.22, 0.11, 0.06, 0.01, 0.13, 0.03, 0.04, 0.0, 0.05, 0.06, 0.02, 0.06, 0.05], "other_optical_frequencies_cm-1": [21, 66, 70, 85, 98, 116, 176, 201, 228, 259, 300], "highest_polar_longitudinal_frequency_cm-1": 344}, "ground_state": {"method": "r²SCAN", "program": "dft", "energy_above_hull_meV_per_atom": 12, "magnetic_order": "none"}, "notes_on_the_results": {"notes": ["The least direct gap is only 1.22 eV in r²SCAN, whose gaps are usually too narrow, so the electronic permittivity and the figures that grow with it may be too large. In our tests r²SCAN's ε∞ was 7% above measurement in GaAs, but 29% in Cu₂O, whose band edge has d states.", "Of the 6.05 that the ions add to the mean permittivity, 0.85 comes from the vibration at 209 cm⁻¹ (kinetic energy 75% S and 18% Cu), 0.72 from that at 177 cm⁻¹ (85% S) and 0.64 from that at 14 cm⁻¹ (89% Cu). The polar vibrations' mean frequency, weighted by what each adds and taken over inverse squares, is 41 cm⁻¹.", "The lowest optical vibration's kinetic energy is 89% Cu, and the highest one's 86% S and 12% In.", "The lowest frequency is too near zero to tell whether the crystal would distort, since for such a vibration a real one under 20 cm⁻¹ can't be told from an imaginary one.", "The stiffness against its softest strain is too small, or too uncertain, to tell whether the structure is mechanically stable."]}, "run_times": {"this_property": ["r²SCAN DFPT Γ-point phonons, permittivity and Born charges with their ground state (18 atoms, 75 k-points, further k-points of its own for the field's response): 4.4 min on 16 vCPUs (AMD EPYC).", "r²SCAN DFPT Γ-point phonons with their ground state (18 atoms, 256 k-points): 5.2 min on 16 vCPUs (AMD EPYC).", "Together these used 2.6 vCPU-hours."]}}